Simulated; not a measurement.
{"formula": "CaPd6Au2", "space_group": "P4_2/mnm", "property": "orbital make-up of the electronic states", "method": {"name": "r²SCAN, with Löwdin's projections of the states", "program": "our DFT code", "known_error": "In our tests on 61 crystals, our DFT code and VASP agreed within 0.05 eV on a centre and 1 point on a share nine times in ten, but another choice of orbitals often changes a share by 10 to 60% of itself, and typically moves a centre by 0.1 eV, or by 0.3 for an early metal's d and 0.7 for a metal's p."}, "notes": ["Our DFT code projects the states on free atoms' orbitals, made orthogonal by Löwdin's method, and our own script averages over energy, so counts and shares are approximate.", "A shell's centre is the mean energy of the middle 80% of its filled states, over all its element's atoms, and its marks are the means around their 10% and 90% points. Its count includes its share of the bonds, so a formally empty shell has one too.", "Energies are from the Fermi level, and states are counted down to −12 eV. A shell may have gaps between its marks, so its centre is a mean and needn't be a level. Weight in a distant band can pull a mark far out, and the centre too.", "Densities of states are of both spins, and are converged to about 5%, except beside narrow peaks and in dips. Those at the Fermi level are averaged over about 0.1 eV, so beside a steep edge they take in its tail.", "The rest of the states lies in shells that aren't named, such as most elements' outer s, or in no orbital, as between the atoms. Most metals' empty p shells aren't projected on, so their neighbours' counts and shares take in part of that weight.", "The empty d shell of Ca is projected on for the shares, and not for the counts.", "The d shell of Ca is wide enough to take in part of the neighbours' states, so its weight at the Fermi level can be too high.", "These states are calculated without spin–orbit coupling, which would split Au 5d."], "structure": {"cell": {"a": 8.508, "c": 4.077}, "sites": [["Ca", "2a", 0, 0, 0], ["Pd", "4f", 0.3317, 0.3317, 0], ["Pd", "8i", 0.0032, 0.3376, 0], ["Au", "4g", 0.3256, 0.6744, 0]], "relaxed_in": "r²SCAN", "starting_structure": "a calculated one from the Alexandria database"}, "values": {"filled_shells": {"Pd 4d": {"electrons_per_atom": 9.4, "centre_eV": -2.11, "lower_mark_eV": -4.3, "upper_mark_eV": -0.5}, "Au 5d": {"electrons_per_atom": 9.7, "centre_eV": -4.08, "lower_mark_eV": -5.0, "upper_mark_eV": -1.5}}, "states_at_the_fermi_level_per_eV_per_atom": 0.77, "mean_states_per_eV_per_atom_in_ranges_from_the_fermi_level": {"−1.5 to 0 eV": 1.73, "−0.3 to 0 eV": 1.18, "0 to 0.3 eV": 0.38, "0 to 1.5 eV": 0.3}, "shares_at_the_fermi_level_percent": {"Pd 4d": 82, "Au 5d": 6, "Ca 3d": 1, "the rest": 11}, "states_at_the_fermi_level_per_eV_per_atom_of_its_element": {"Ca 3d": 0.093, "Pd 4d": 0.94, "Au 5d": 0.2}}, "ground_state": {"method": "r²SCAN", "program": "our DFT code", "energy_above_hull_meV_per_atom": 15, "magnetic_order": "none"}, "notes_on_the_results": {"notes": ["Within 1.5 eV of the Fermi level the density of states, per eV and atom and averaged over about 0.1 eV, is highest (2.37) at −0.85 eV. Within 1.5 eV of the Fermi level it is lowest (0.21) at +1.25 eV."]}, "run_times": {"this_property": ["Our DFT code, r²SCAN single point with density of states, 2 runs (18 atoms, 144 k-points, 1,024-point k-mesh for the density of states): 59 to 84 s each on 16 vCPUs (Intel Xeon).", "Of these, the runs added for the analysis of the shells (methods run: r²SCAN) used 22 vCPU-minutes.", "Of these, the runs added for the analysis of the Fermi level (methods run: r²SCAN) used 16 vCPU-minutes.", "A calculation may also rest on runs that weren't added for it."]}}